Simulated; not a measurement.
{"formula": "ScMn2Al10", "space_group": "Cmcm", "property": "electric field gradients and quadrupole couplings", "method": {"name": "r²SCAN", "program": "dft", "known_error": "In our tests on 74 crystals, none a known magnet or with a U, 83 quadrupole couplings lay typically 10% from the measured ones, but small ones can be far off, and in four salts with nearly degenerate d orbitals Fe's Mössbauer splittings were mostly 1.6 to 3 times too large."}, "notes": ["The gradients are for atoms at rest. Vzz is the tensor's principal value of largest size. A coupling is the size of eQVzz/h, for the isotope's tabulated quadrupole moment Q (Stone, IAEA, INDC(NDS)-0833, 2021). A site's number counts its element's sites in the structure's order.", "The gradients are those of the magnetic state, whose order, uneven filling of the orbitals or slight distortion can give a site a gradient or an asymmetry that the structure's symmetry forbids. Where it makes a site's atoms differ, the largest is given. An NQR line leaves out the hyperfine field of that order, which would split it.", "The remaining notes are on the crystal's structure and ground state.", "r²SCAN can give a metal moments that are too large, or that the real one lacks, and can choose the wrong order."], "caution": "Some of these results are doubtful; see the notes after them.", "values": {"sites": {"Sc": {"Vzz_1e21_V_per_m2": -0.33, "asymmetry": 0.91, "isotope": "45Sc", "quadrupole_coupling_size_MHz": 1.76, "highest_NQR_line_MHz": 0.343}, "Mn": {"Vzz_1e21_V_per_m2": 1.19, "asymmetry": 0.93, "isotope": "55Mn", "quadrupole_coupling_size_MHz": 9.51, "highest_NQR_line_MHz": 2.54}, "Al1": {"Vzz_1e21_V_per_m2": -3.3, "asymmetry": 0.03, "Vzz_axis": "along b (towards a neighbouring Mn)", "isotope": "27Al", "quadrupole_coupling_size_MHz": 11.7, "highest_NQR_line_MHz": 3.5}, "Al2": {"Vzz_1e21_V_per_m2": 2.28, "asymmetry": 0.37, "Vzz_axis": "at 67° to its shortest bond (to Al)", "isotope": "27Al", "quadrupole_coupling_size_MHz": 8.09, "highest_NQR_line_MHz": 2.37}, "Al3": {"Vzz_1e21_V_per_m2": 3.04, "asymmetry": 0.29, "Vzz_axis": "at 76° to its shortest bond (to Mn)", "isotope": "27Al", "quadrupole_coupling_size_MHz": 10.8, "highest_NQR_line_MHz": 3.18}, "Al4": {"Vzz_1e21_V_per_m2": 0.61, "asymmetry": 0.88, "Vzz_axis": "at 65° to its shortest bond (to Al)", "isotope": "27Al", "quadrupole_coupling_size_MHz": 2.18, "highest_NQR_line_MHz": 0.586}, "Al5": {"Vzz_1e21_V_per_m2": 2.76, "asymmetry": 0.78, "Vzz_axis": "along a", "isotope": "27Al", "quadrupole_coupling_size_MHz": 9.79, "highest_NQR_line_MHz": 2.69}}}, "structure": {"cell": {"a": 8.936, "b": 10.173, "c": 8.955}, "sites": [["Sc", "4c", 0, 0.1335, 0.25], ["Mn", "8d", 0.25, 0.25, 0], ["Al", "8e", 0.2291, 0, 0], ["Al", "8f", 0, 0.148, 0.5956], ["Al", "8f", 0, 0.373, 0.0407], ["Al", "8g", 0.1547, 0.6295, 0.25], ["Al", "8g", 0.2252, 0.3628, 0.25]], "relaxed_in": "r²SCAN", "starting_structure": "a calculated one from the Alexandria database"}, "ground_state": {"method": "r²SCAN", "program": "dft", "energy_above_hull_meV_per_atom": 34, "magnetic_order": "antiferromagnetic"}, "notes_on_the_results": {"notes": ["By Löwdin's projections, Al1's p orbital along the axis of Vzz holds 0.86 electrons, and the two across it 0.70 each on average; Al3's p orbital along the axis of Vzz holds 0.63 electrons, and the two across it 0.79 each on average; Al5's p orbital along the axis of Vzz holds 0.68 electrons, and the two across it 0.81 each on average. These counts move charge from anions to cations, so they compare only between sites with like neighbours, and to about 0.03 electron. In our tests an imbalance of under 0.2 electron followed the gradient poorly.", "At Sc and Mn, a coarser mesh of k-points may change the gradient by up to a quarter, or by 0.04 × 10²¹ V/m² where it is small.", "Where the asymmetry is near 1, Vzz's sign and axis say little."]}, "run_times": {"this_property": ["r²SCAN single point with electric field gradients, 2 runs (52 atoms, spin-polarised): 77 s (128 k-points) and 84 s (72 k-points) on 16 vCPUs (AMD EPYC).", "r²SCAN single point (52 atoms, 120 k-points, spin-polarised): 2.5 min on 16 vCPUs (AMD EPYC).", "Together these used 83 vCPU-minutes."]}}